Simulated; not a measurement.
{"formula": "Ti2NbIr5", "space_group": "Pbam", "property": "Bader charges", "method": {"name": "r²SCAN, with Bader's analysis of the density", "program": "our DFT code", "known_error": "In our tests on over 100 crystals, our DFT code's and VASP's mean charges of an element differed by 0.01 e in the median, and by about 0.3 e at most, in perchlorates, where our DFT code's match a calculation with all the electrons."}, "notes": ["Sites are numbered by element in the order of the structure's list, and are given only where an element's atoms differ by 0.05 e or more.", "A Bader charge is not an oxidation state: in a salt it's usually smaller, and in an alloy it also counts how the atoms share the space.", "Our own script averages the atoms' charges, and gives any maximum of the density on a bond between two like atoms of a non-metal or metalloid to those atoms.", "Electrons between the atoms, as in an electride, count as an atom's unless the density has a maximum there.", "The values leave out spin–orbit coupling."], "values": {"mean_charges_e": {"Ti": 1.59, "Nb": 1.48, "Ir": -0.93}, "charges_of_unlike_sites_e": {"Ir1": -0.96, "Ir2": -1.02, "Ir3": -0.83}, "mean_basin_volumes_Å3": {"Ti": 8.7, "Nb": 12.0, "Ir": 18.1}}, "structure": {"cell": {"a": 5.519, "b": 10.941, "c": 3.971}, "sites": [["Ti", "4g", 0.1923, 0.3586, 0], ["Nb", "2b", 0, 0, 0.5], ["Ir", "2d", 0, 0.5, 0.5], ["Ir", "4g", 0.2231, 0.118, 0], ["Ir", "4h", 0.0403, 0.754, 0.5]], "relaxed_in": "r²SCAN", "starting_structure": "a calculated one from the Alexandria database"}, "ground_state": {"method": "r²SCAN", "program": "our DFT code", "energy_above_hull_meV_per_atom": 69, "magnetic_order": "none"}, "run_times": {"this_property": ["Our DFT code, r²SCAN single point with Bader charges (16 atoms, 378 k-points): 24 s on 16 vCPUs (Intel Xeon)."]}}